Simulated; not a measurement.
{"formula": "C7H5BrN2S", "space_group": "P-1", "property": "band gap", "method": {"name": "HSE06, without phonons or spin–orbit coupling, but for the values that name the coupling", "program": "dft", "known_error": "In our tests on crystals of molecules or rare-gas atoms, HSE06's gap was 2 to 4.6 eV narrower than our G₀W₀'s and 3.8 narrower than one measured band gap, though 0.3 above one edge of absorption."}, "notes": ["HSE06's band edges were sought on its k-mesh, at points where the ground state's bands lie at or near their edges, and where its own levels pointed to a narrower gap. So a place that symmetry doesn't fix is usually taken from those bands, and is only rough.", "Coordinates of k are in the reciprocal axes of the conventional cell."], "values": {"band_gap_eV": 4.56, "gap_type": "indirect", "valence_top_at": "near k = (−0.09, 0.3, 0.26)", "conduction_bottom_at": "near k = (0.25, 0.03, −0.48)", "least_direct_gap_eV": 4.6, "least_direct_gap_at": "near k = (−0.24, 0.01, 0.5)", "band_gap_with_spin_orbit_eV": 4.55}, "structure": {"cell": {"a": 6.904, "b": 6.922, "c": 8.781, "alpha": 94.34, "beta": 106.25, "gamma": 98.63}, "sites": [["C", "2i", 0.0741, 0.0451, 0.2754], ["C", "2i", 0.1389, 0.0056, 0.7413], ["C", "2i", 0.1355, 0.2947, 0.097], ["C", "2i", 0.1941, 0.192, 0.7086], ["C", "2i", 0.1769, 0.8947, 0.3223], ["C", "2i", 0.2741, 0.4654, 0.1211], ["C", "2i", 0.3254, 0.3568, 0.3492], ["H", "2i", 0.0185, 0.2166, -0.007], ["H", "2i", 0.2946, 0.5635, 0.0348], ["H", "2i", 0.344, 0.2706, 0.7132], ["H", "2i", 0.3373, 0.8913, 0.3393], ["H", "2i", 0.3833, 0.3379, 0.4738], ["N", "2i", 0.1697, 0.226, 0.2439], ["N", "2i", 0.3911, 0.5034, 0.2787], ["S", "2i", 0.0146, 0.6949, 0.3444], ["Br", "2i", 0.3246, 0.8314, 0.7971]], "relaxed_in": "r²SCAN+rVV10", "starting_structure": "a measured one from the Crystallography Open Database"}, "ground_state": {"method": "r²SCAN+rVV10", "program": "dft", "energy_above_hull_meV_per_atom": 355, "band_gap_eV": 3.75, "magnetic_order": "none"}, "notes_on_the_results": {"notes": ["The gap with spin–orbit coupling is HSE06's, less the 0.01 eV that the coupling takes from the gap in r²SCAN on this structure.", "The remaining notes are on the crystal's structure and ground state.", "Its volume ends 6% smaller than in the measured structure from which it began. The calculation leaves out thermal and zero-point expansion."]}, "run_times": {"this_property": ["HSE06 single point with band energies (32 atoms, 18 k-points, bands at 9 k-points): 13 s on 16 vCPUs (AMD EPYC).", "r²SCAN single point, 2 runs (32 atoms): 5 s (30 k-points) and 22 s (120 k-points) on 16 vCPUs (Intel Xeon).", "r²SCAN single point with band energies, 3 runs (32 atoms, 30 k-points): from 9 s (bands at 53 k-points) to 19 s (bands at 30 k-points) on 16 vCPUs, summing to 46 s.", "r²SCAN+SOC single point with band energies (32 atoms, 30 k-points, with a search for the band edges over many further k-points): 12 s on 16 vCPUs (AMD EPYC).", "Together these used 26 vCPU-minutes.", "Of these, the runs added for a study of the band edges with spin–orbit coupling (methods run: r²SCAN, r²SCAN+SOC) used 23 vCPU-minutes.", "A calculation may also rest on runs that weren't added for it."]}}